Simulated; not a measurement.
{"property": "formation energy and charge levels of a defect in a 2D semiconductor or insulator", "host": "monolayer PdS₂ (pentagonal)", "formula": "PdS2", "defect": "an adatom of Cu", "symbol": "Cu_ad", "series": ["Adatoms on monolayer PdS₂, with what is put in changing", "Monolayers with Cu as an adatom, with the host changing"], "method": "Plane-wave PAW DFT in our DFT code, on a free-standing monolayer that repeats only in its plane, with no symmetry and no vibrations. r²SCAN+rVV10 made 118 rough relaxations in a cell of 48 sites at one k-point, from different sites, remade bonds, random moves and net spins, and from the lowest neutral shapes among 120 relaxations in a learned potential. The search had no starts from the learned potential PET-MAD. In 3,051 other cases its starts gave a neutral form over 0.1 eV (4% of a typical gap) below the other first starts' in 1.0%, and such a form of another defect in 2.4%. That test covered only neutral states. r²SCAN+rVV10 relaxed the lowest few at each charge in the main cell of 72 sites at Γ, and HSE06, which has no dispersion here, relaxed the lowest few of those, and each charge's shape at the next. r²SCAN+rVV10 also tried HSE06's lowest. rev-vdW-DF2 relaxed only r²SCAN+rVV10's lowest, or failing that HSE06's. Each of these three functionals has its own lattice, which is held. Forces were brought under 0.025 eV/Å. The charges from −2 to +2 were tried. The screened hybrid is a single point on HSE06's structure. It is r²SCAN with a share of exact exchange that follows the sheet's calculated screening, from 7% at short range to 100% at long range. Spin–orbit coupling is only in the values that name it, which are single points with any moment along the normal. Each listed charge's lowest state in the main cell was tested by our DFT code's search for lower electronic states. A charged cell is corrected to a lone defect by our own form of the dielectric-slab correction (after Komsa and others, Phys. Rev. X 4, 031044), with r²SCAN+rVV10's static polarisabilities and the far atoms' potentials.", "lab_check_and_known_error": "This kind missed its lab check for levels, sites and ionisation energies, and passed it for the type of doping. The levels were measured by tunnelling in Mo and W dichalcogenides on substrates, while these sheets are free, and are themselves uncertain by 0.1 to 0.35 eV. With spin–orbit shifts added, HSE06's one-electron levels missed 21 measured depths by 0.30 eV on average (14% of the gap, against a mark of 10%), mostly by being shallower, and ordered 87% of clearly different pairs rightly. Its charge transition levels missed 12 by 0.29 eV (15%), the screened hybrid's by 0.27 (14%), and both ordered only 55% rightly. HSE06 had the measured type of doping in 24 of 26 cases, and the site, shape or spin in 10 of 14, some of them measured on thicker crystals, and two hosts' ionisation energies missed by 3% on average. Before doubtful measurements were set aside those were 25 of 29, 10 of 15 and, for three hosts, 6%. No formation energy was checked against a measurement. In r²SCAN+rVV10, and mostly in Mo and W dichalcogenides, a cell about twice as large moved formation energies and levels by 0.02 eV on average (under 1% of the mean energy or gap), though a shallow carrier's can move by 0.2. In that functional VASP repeated 49 formation energies to 0.02 eV on average (0.7% of their mean size), and 99 levels to under 0.01 eV (0.3% of the gap). In 59 cases from across this kind, a search with three times the starts found an HSE06 state that was over 0.1 eV lower (4% of a typical gap) at 10 of 195 charges, by up to 0.85 eV, though at none in a Mo or W dichalcogenide.", "definitions": "A defect counts as named while its guests stay near their sites and no other atom leaves its own by most of a bond. Other defects of the same atoms, such as swaps, weren't searched in full. Charge transition levels are thermodynamic, between the lowest shapes and spins found at each charge, and include the weakly screened energy of charging a sheet in vacuum. Of the band gaps, only the screened hybrid's and G₀W₀'s have that energy too, so a level just beyond another method's edge (a negative depth) can be inside a free sheet's gap. The screened hybrid's depths can be a few tenths of an eV too large, as its gap is mostly wider than G₀W₀'s and lacks spin–orbit coupling. A substrate or a dielectric would narrow the gap, and make donors and acceptors shallower. A carrier spreads over the cell if its mean weight on the outer half of the atoms is over 60% of that on all. A charge that is only such a carrier isn't counted, and a method that doesn't hold a charge has no value for its levels. A defect that is positive at mid-gap acts as a donor, and one that is negative as an acceptor, while a neutral one may still be a deep trap. There two charges are given where a level lies within 0.1 eV, and a neutral defect's spread carrier counts as given up. The screening length is 2π times the in-plane polarisability. One-electron levels are Kohn–Sham eigenvalues above that method's valence band, aligned by the far atoms with no charge correction. They're among the ten bands on either side of the last filled one, less those that spread over the cell. Without spin or spin–orbit coupling each holds two electrons. HSE06's solid reservoirs have r²SCAN+rVV10's cells, which are scaled to its own minimum unless they hold layers, chains or molecules. In a limit that is rich in one of the host's elements, the monolayer sets the other's, and no further compound is considered. A method in which the monolayer is unstable against its elements has no such limits. Heights count from the bent sheet, and nearest atoms are in Å from the defect's middle, with z along the normal. Moments are Hirshfeld's. A small v is a vacancy.", "notes": ["HSE06 suits metals poorly, so its formation energies that rest on metallic Pd are less sure, though the levels don't rest on that. In HSE06, r²SCAN+rVV10 and rev-vdW-DF2 that metal has a cohesion of about 3.0, 4.4 and 4.0 eV an atom.", "Cu_ad(-1) bends or strains the whole cell, so its energy depends on the cell's size.", "At the charge +2, r²SCAN+rVV10 didn't hold a further hole at the defect.", "In r²SCAN+rVV10 the level to the charge -2 lies well inside the conduction band, and isn't listed."], "host_values": {"lattice_constants_Å": {"HSE06": [5.427, 5.524], "r²SCAN+rVV10": [5.407, 5.526], "rev-vdW-DF2": [5.435, 5.551]}, "bonds_in_HSE06_Å": {"S–S": [2.08], "Pd–S": [2.31, 2.32]}, "band_gap_eV": {"HSE06": 2.19, "screened hybrid": 2.76, "r²SCAN+rVV10": 1.44, "rev-vdW-DF2": 1.3, "r²SCAN+rVV10 with spin–orbit coupling": 1.41, "G₀W₀ from r²SCAN, on HSE06's structure": 2.49}, "valence_band_from_the_vacuum_eV": {"HSE06": -6.2, "screened hybrid": -6.53, "r²SCAN+rVV10": -5.75, "rev-vdW-DF2": -5.78, "r²SCAN+rVV10 with spin–orbit coupling": -5.75}, "static_screening_length_in_r²SCAN+rVV10_Å": 24.8, "formation_energy_eV_per_formula_unit": {"HSE06": -1.29, "r²SCAN+rVV10": -0.65, "rev-vdW-DF2": -0.58}}, "states": [{"charge": 1, "method": "HSE06", "net_spin_μB": 0, "structure": "One Cu lies 0.92 Å beyond the sheet's outer plane of atoms, in a hollow, with 3 S at 2.40, 2.43 and 2.52 Å and 2 Pd at 2.60 and 2.69 Å. The sheet bends by 0.4 Å across the cell.", "Bader_charges_e": ["Cu +0.57"], "charge_correction_eV": 0.77, "nearest_atoms": ["Cu 0.00 0.00 1.29", "S -1.59 -1.57 0.42", "S 2.01 1.04 0.38", "S -0.62 -0.46 -1.11", "Pd 1.59 -1.10 -0.46", "Pd -1.15 1.74 -0.41", "S 1.04 2.37 -0.92", "S -3.26 1.17 0.38"], "next_states_found": [{"higher_by_eV": {"HSE06": 1.14}, "net_spin_μB": 0, "structure": "One S lies 0.84 Å outwards and 0.48 Å sideways from a site of S, with 1 Cu at 2.09 Å and 2 Pd at 2.34 and 2.36 Å. One S lies 0.83 Å outwards and 0.48 Å sideways from a site of S, with 1 Cu at 2.09 Å and 2 Pd at 2.34 and 2.36 Å. One Cu lies 0.63 Å inwards and 0.83 Å sideways from a site of S, with 2 S at 2.09 Å and 4 Pd at 2.70 (×2) and 2.91 (×2) Å. Those two sites are 2.08 Å apart. The sheet bends by 0.6 Å across the cell."}]}, {"charge": 0, "method": "HSE06", "net_spin_μB": 1, "structure": "One S lies 0.87 Å outwards and 0.45 Å sideways from a site of S, with 1 Cu at 2.09 Å and 2 Pd at 2.37 Å. One S lies 0.87 Å outwards and 0.46 Å sideways from a site of S, with 1 Cu at 2.09 Å and 2 Pd at 2.37 Å. One Cu lies 0.64 Å inwards and 0.83 Å sideways from a site of S, with 2 S at 2.09 Å and 4 Pd at 2.73 (×2) and 2.87 (×2) Å. Those two sites are 2.08 Å apart. The sheet bends by 0.6 Å across the cell.", "largest_moments_μB": ["Cu 0.34", "S 0.19", "S 0.19", "S 0.06", "S 0.06"], "Bader_charges_e": ["S -0.46", "S -0.46", "Cu +0.57"], "nearest_atoms": ["S 0.92 -0.90 1.65", "S -0.92 0.90 -1.65", "Cu 0.00 0.00 0.00", "Pd 2.71 -0.06 0.34", "Pd -2.71 0.06 -0.34", "Pd 0.12 -2.82 0.51", "Pd -0.12 2.82 -0.51", "S -1.96 -2.14 -0.49", "S 1.96 2.14 0.49", "S -2.24 3.50 -1.09", "S 2.24 -3.50 1.10", "S 3.26 -2.23 -0.21", "S -3.26 2.23 0.22"], "next_states_found": [{"higher_by_eV": {"HSE06": 0.08}, "net_spin_μB": 1, "structure": "One Cu lies 0.51 Å beyond the sheet's outer plane of atoms, in line with a site of S on the sheet's far side along the normal, with 2 S at 2.11 and 2.16 Å and 2 Pd at 2.61 and 2.73 Å. Of the host's atoms, these have drawn apart: S–S from 2.08 to 3.40 Å. The sheet bends by 0.5 Å across the cell."}, {"higher_by_eV": {"HSE06": 0.73}, "net_spin_μB": 1, "structure": "One Cu lies 0.97 Å beyond the sheet's outer plane of atoms, with 3 S at 2.35, 2.39 and 2.60 Å and 2 Pd at 2.63 and 2.71 Å. The sheet bends by 0.3 Å across the cell."}]}, {"charge": -1, "method": "HSE06", "net_spin_μB": 0, "structure": "One S lies 0.88 Å outwards and 0.46 Å sideways from a site of S, with 1 Cu at 2.10 Å and 2 Pd at 2.38 Å. One S lies 0.87 Å outwards and 0.45 Å sideways from a site of S, with 1 Cu at 2.10 Å and 2 Pd at 2.38 Å. One Cu lies 0.63 Å inwards and 0.83 Å sideways from a site of S, with 2 S at 2.10 Å and 4 Pd at 2.77 (×2), 2.86 and 2.88 Å. Those two sites are 2.09 Å apart. The sheet bends by 0.6 Å across the cell.", "Bader_charges_e": ["S -0.54", "S -0.54", "Cu +0.42"], "charge_correction_eV": 0.77, "nearest_atoms": ["S 0.94 -0.85 1.68", "S -0.94 0.86 -1.66", "Cu -0.01 -0.01 0.01", "Pd 0.13 -2.81 0.57", "Pd -0.13 2.81 -0.56", "Pd 2.75 -0.07 0.35", "Pd -2.76 0.08 -0.34", "S -1.93 -2.11 -0.45", "S 1.93 2.12 0.46", "S 2.25 -3.49 1.15", "S -2.25 3.50 -1.14", "S 3.27 -2.23 -0.17", "S -3.27 2.24 0.18"]}], "lowest_neutral_shapes_of_the_search": [{"method": "r²SCAN+rVV10, roughly, in the small cell", "above_the_lowest_eV": 0.0, "net_spin_μB": 1, "structure": "One S lies 0.88 Å outwards and 0.43 Å sideways from a site of S, with 1 Cu at 2.08 Å and 2 Pd at 2.37 and 2.40 Å. One S lies 0.87 Å outwards and 0.42 Å sideways from a site of S, with 1 Cu at 2.09 Å and 2 Pd at 2.37 and 2.40 Å. One Cu lies 0.65 Å inwards and 0.82 Å sideways from a site of S, with 2 S at 2.08 Å and 4 Pd at 2.70 (×2), 2.87 and 2.89 Å. Those two sites are 2.11 Å apart. The sheet bends by 0.5 Å across the cell."}, {"method": "r²SCAN+rVV10, roughly, in the small cell", "above_the_lowest_eV": 0.2, "net_spin_μB": 1, "structure": "One Cu lies 0.34 Å beyond the sheet's outer plane of atoms, in line with a site of S on the sheet's far side along the normal, with 2 S at 2.09 and 2.14 Å and 2 Pd at 2.57 and 2.66 Å. Of the host's atoms, these have drawn apart: S–S from 2.10 to 3.55 Å. The sheet bends by 0.5 Å across the cell."}, {"method": "r²SCAN+rVV10, roughly, in the small cell", "above_the_lowest_eV": 0.96, "net_spin_μB": 1, "structure": "One Cu lies 0.82 Å beyond the sheet's outer plane of atoms, in a hollow, with 3 S at 2.28, 2.35 and 2.50 Å and 2 Pd at 2.56 and 2.62 Å. The sheet bends by 0.3 Å across the cell."}, {"method": "r²SCAN+rVV10, roughly, in the small cell", "above_the_lowest_eV": 1.0, "net_spin_μB": 1, "structure": "One Cu lies 1.45 Å beyond the sheet's outer plane of atoms, bridging two atoms, with 2 S at 2.15 and 2.19 Å and 2 Pd at 2.81 and 2.91 Å. Of the host's atoms, these have drawn apart: S–S from 2.10 to 2.57 Å. The sheet bends by 0.2 Å across the cell."}], "run_times": ["r²SCAN+rVV10 single point in our DFT code (48 atoms): 17 s on 4 vCPUs (AMD EPYC).", "r²SCAN+rVV10 rough relaxations of the search, up to eight in turn, in our DFT code, 19 runs (49 atoms): 88 to 3,036 s each on 4 vCPUs (AMD EPYC 9755).", "relaxations with a learned potential, and not DFT (49 atoms): 8 s on one shared H100.", "r²SCAN+rVV10 single point in our DFT code, 5 runs (72 to 73 atoms): 18 to 100 s each on 16 vCPUs (AMD EPYC, AMD EPYC 9755).", "r²SCAN+rVV10 relaxation in our DFT code, 11 runs (73 atoms): 78 to 248 s each on 16 vCPUs (AMD EPYC 9755).", "HSE06 single point in our DFT code (72 atoms): 10 s on one H200.", "HSE06 relaxation in our DFT code, 7 runs (73 atoms): 11 to 16 s each on one H100.", "HSE06 search for a lower electronic state in our DFT code, 4 runs (73 atoms): 24 to 34 s each on one H100.", "r²SCAN+rVV10 search for a lower electronic state in our DFT code, 3 runs (73 atoms): 170 to 478 s each on 16 vCPUs (AMD EPYC 9755).", "screened hybrid single point in our DFT code (72 atoms): 20 s on one H100.", "screened hybrid single point with a search for a lower electronic state in our DFT code, 3 runs (73 atoms): 29 to 58 s each on one H100.", "rev-vdW-DF2 single point in our DFT code (72 atoms): 16 s on 16 vCPUs (AMD EPYC).", "rev-vdW-DF2 relaxation with a search for a lower electronic state in our DFT code, 3 runs (73 atoms): 86 to 176 s each on 16 vCPUs (AMD EPYC 9755).", "r²SCAN+rVV10 spin–orbit single point in our DFT code (72 atoms): 13 s on one H100.", "r²SCAN+rVV10 spin–orbit single point with a search for a lower electronic state in our DFT code, 3 runs (73 atoms): 14 to 24 s each on one H100."]}